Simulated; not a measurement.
{"formula": "MoTe2", "space_group": "P-6m2", "property": "point defect", "of": {"defect": "Nb on Mo's site", "site": ["Mo", "2h", "1/3", "2/3", 0.3222]}, "method": {"name": "HSE06 supercell at one k-point, with the atoms held where r²SCAN+rVV10 left them after a search in PBEsol, and corrected for its size", "program": "VASP 6.6.1, with our DFT code for the band gap and the permittivities, and pydefect 0.10.1 for the correction", "known_error": "Only two deep acceptors' levels were checked, which were 0.06 and 0.13 eV deeper than measured."}, "notes": ["Where Nb has a partly filled d or f shell, its levels are less sure, since its structures and spins are r²SCAN's, and a hybrid too can misplace such a shell.", "Only the nearest neighbours are listed, so longer bonds may be left out.", "The remaining notes are on the crystal's structure and ground state.", "Without spin–orbit coupling, a narrow gap in r²SCAN+rVV10 of a compound of Sb, Te, Hg or Tl can be too wide as well as too narrow."], "caution": "Some of these results are doubtful; see the notes after them.", "values": {"host_band_gap_eV": 1.28, "stable_charges": [0, -1], "further_charges_may_be_stable": true, "transition_levels": [{"charges": "0/-1", "above_valence_band_eV": 0.27, "below_conduction_band_eV": 1.01}]}, "structure": {"cell": {"a": 3.54, "c": 22.015}, "sites": [["Mo", "1a", 0, 0, 0], ["Mo", "2h", "1/3", "2/3", 0.3222], ["Te", "2g", 0, 0, 0.2406], ["Te", "2g", 0, 0, 0.4037], ["Te", "2h", "1/3", "2/3", 0.0815]], "relaxed_in": "r²SCAN+rVV10", "starting_structure": "a calculated one from the Alexandria database"}, "ground_state": {"method": "r²SCAN+rVV10", "program": "our DFT code", "energy_above_hull_meV_per_atom": 11, "magnetic_order": "none"}, "notes_on_the_results": {"notes": ["Charges from +1 to −1 were calculated, in a supercell of 81 atoms whose images lie 10.6 Å apart. There, at one mean-value k-point, away from Γ, VASP relaxed ten defect structures with PBEsol, and then, with r²SCAN+rVV10, the best at each charge that the defect held. A relaxation stops, often at its first step in the second functional, once it is predicted to gain under 4 meV more in the first or 8 meV in the second, and that gain is counted. One that runs out of steps may have up to 50 meV left. The size correction (after Kumagai and Oba) uses a static permittivity of 7.2 to 19.6 by axis. Of two sites it is on the one that is lowest at a charge of +1, by 0.07 eV in PBEsol. Its other charges were started only there, and on another site its levels may differ.", "VASP then ran HSE06 on three of the defect's structures and on the perfect cell, with the atoms held. Those are the states that were stable in r²SCAN or might become so, and the hybrid hasn't tested any other charge. The valence-band top is the perfect cell's highest level, moved by r²SCAN's step from its k-point to the true top, and the gap of 1.3 eV is HSE06's by our DFT code. These values leave out spin–orbit coupling, which narrows the ground state's gap by 0.02 eV.", "A carrier is widely spread in the hybrid. In so small a cell its exchange with itself and the size correction then make its level too deep, so that isn't settled.", "A charge of +1 isn't counted, since its last carriers are probably the band's own, which only so small a cell holds near the defect.", "As the Fermi level rises through the gap, the defect's charge seems to go from +1 to 0, then −1. (+1/0) isn't settled, and came out 0.14 eV above the valence-band top and 1.14 eV below the conduction-band bottom. (0/−1) lies 0.27 eV above the valence-band top and 1.01 eV below the conduction-band bottom.", "Counting from the valence-band top, the study from r²SCAN+rVV10's energies, in the same gap, has (0/−1) at 0.32 eV.", "At a charge of +1, it has 6 Te at 2.74 to 2.79 Å, where Mo had 6 Te at 2.72 Å. At a charge of 0, with one unpaired electron and 68% of the atoms' spin on three Mo and one Nb, it has 6 Te at 2.75 to 2.79 Å, where Mo had 6 Te at 2.72 Å. At a charge of −1, it has 6 Te at 2.77 Å, where Mo had 6 Te at 2.72 Å.", "At a charge of +1 a carrier has a wide orbital, which in so small a cell gains up to 0.06 eV too much by exchange with itself, so it may be bound that much less.", "The remaining notes are on the crystal's structure and ground state.", "The crystal lies 11 meV per atom above another structure of this formula, a measured one (COD 9009147) in space group P6_3/mmc."]}, "run_times": {"this_property": ["Our DFT code, r²SCAN single point, 2 runs (9 atoms): 6 s (49 k-points) and 12 s (242 k-points) on 4 vCPUs (AMD EPYC).", "Our DFT code, r²SCAN single point with band energies, 3 runs (9 atoms): from 11 s (128 k-points, bands at 4 k-points) to 22 s (162 k-points, bands at 75 k-points) on 4 vCPUs (AMD EPYC), summing to 47 s.", "Our DFT code, HSE06 single point with band energies (9 atoms, 128 k-points, bands at 3 k-points): 1.9 min on 16 vCPUs (AMD EPYC).", "Our DFT code, HSE06 single point (9 atoms, 128 k-points): 57 s on 16 vCPUs (AMD EPYC).", "Our DFT code, r²SCAN DFPT Γ-point phonons, permittivity and Born charges with their ground state (9 atoms, 162 k-points, further k-points of its own for the field's response): 67 s on 16 vCPUs (AMD EPYC).", "pydefect, finite-size charge corrections, 11 runs: 2 to 5 s each on 4 vCPUs, summing to 36 s.", "Its runs, timed or not, include those on the perfect crystal, and the semilocal search for the defect's structures."]}}